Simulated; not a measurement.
{"formula": "SrMnGe", "space_group": "P4/nmm", "property": "electric field gradients and quadrupole couplings", "method": {"name": "r²SCAN", "program": "dft", "known_error": "In our tests on 74 crystals, none a known magnet or with a U, 83 quadrupole couplings lay typically 10% from the measured ones, but small ones can be far off, and in four salts with nearly degenerate d orbitals Fe's Mössbauer splittings were mostly 1.6 to 3 times too large."}, "notes": ["The gradients are for atoms at rest. Vzz is the tensor's principal value of largest size. A coupling is the size of eQVzz/h, for the isotope's tabulated quadrupole moment Q (Stone, IAEA, INDC(NDS)-0833, 2021).", "The gradients are those of the magnetic state, whose order, uneven filling of the orbitals or slight distortion can give a site a gradient or an asymmetry that the structure's symmetry forbids. Where it makes a site's atoms differ, the largest is given. An NQR line leaves out the hyperfine field of that order, which would split it.", "The remaining notes are on the crystal's structure and ground state.", "r²SCAN can choose the wrong magnetic order, or give one to a crystal that really has none."], "caution": "The crystal's structure or ground state is in some doubt; see the notes after the results.", "structure": {"origin_choice": 2, "cell": {"a": 4.398, "c": 7.476}, "sites": [["Sr", "2c", 0.25, 0.25, 0.3294], ["Mn", "2a", 0.75, 0.25, 0], ["Ge", "2c", 0.25, 0.25, 0.7983]], "relaxed_in": "r²SCAN", "starting_structure": "a calculated one from the Materials Project"}, "values": {"sites": {"Sr": {"Vzz_1e21_V_per_m2": 1.85, "asymmetry": 0.0, "isotope": "87Sr", "quadrupole_coupling_size_MHz": 13.6, "highest_NQR_line_MHz": 2.27}, "Mn": {"Vzz_1e21_V_per_m2": 1.25, "asymmetry": 0.0, "Vzz_axis": "along c", "isotope": "55Mn", "quadrupole_coupling_size_MHz": 10.0, "highest_NQR_line_MHz": 3.0}, "Ge": {"Vzz_1e21_V_per_m2": 2.79, "asymmetry": 0.0, "isotope": "73Ge", "quadrupole_coupling_size_MHz": 13.2, "highest_NQR_line_MHz": 2.2}}}, "ground_state": {"method": "r²SCAN", "program": "dft", "energy_above_hull_meV_per_atom": 0, "magnetic_order": "antiferromagnetic"}, "notes_on_the_results": {"notes": ["By Löwdin's projections, Mn's d orbitals hold 5.47 electrons, and dxy + dx²−y² − (dxz + dyz)/2 − dz² is +0.03, with z along the axis of Vzz. These counts move charge from anions to cations, so they compare only between sites with like neighbours, and to about 0.03 electron. A positive imbalance makes Vzz more positive, but uneven p orbitals, which aren't counted, often outweigh it.", "The remaining notes are on the crystal's structure and ground state.", "Calculated moments can open a gap as narrow as this crystal's in one that is really a metal, as r²SCAN's do in TaSe₂, though a real gap may also be wider."]}, "run_times": {"this_property": ["r²SCAN single point with electric field gradients (12 atoms, 144 k-points, spin-polarised): 14 s on 4 vCPUs (AMD EPYC).", "r²SCAN single point (12 atoms, 144 k-points, spin-polarised): 19 s on 4 vCPUs (AMD EPYC).", "Together these used 2.2 vCPU-minutes."]}}